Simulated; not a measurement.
{"formula": "FrEuSiS4", "space_group": "P2_12_12_1", "property": "magnetic ground state among collinear orders", "method": {"name": "r²SCAN+rVV10", "program": "dft", "known_error": "On compounds whose moments are Eu's in our tests, it told rightly whether a magnet has a net moment or is an antiferromagnet in 40 of 65, gave a net moment to 25 of the 51 antiferromagnets, and gave moments to all 6 that have no magnetic order."}, "notes": ["The moments are spins alone, and a site's is that within a sphere whose radius is about 0.4 of its atom's shortest bond.", "A label such as S1 counts that element's sites, in the structure's order.", "The values with spin–orbit coupling rest on a further run, with no atom moved and the spins started along c. All the others leave it out.", "Nearly all the compounds of Fr from which the hull is built are copies of like elements' compounds, so a missing competing phase is likelier than usual.", "r²SCAN puts Eu's filled 4f levels too high, which narrows the gap of a compound of divalent Eu or closes it, and its volume can be 5% too small. It also binds trivalent Eu too weakly, by about 0.6 eV for each Eu atom beyond its usual error, in our test against measurement.", "Beside the open 4f shell of trivalent Ce, Eu or Yb, the gap in r²SCAN+rVV10 usually opens at the 4f levels, and was 4 to 8 times too narrow in our tests on five oxides."], "caution": "Some of these results are doubtful; see the notes after them.", "values": {"magnetic_order": "ferromagnetic", "kind_of_order_is_decided_in_this_method": false, "net_moment_μB_per_formula_unit": 6.0, "magnetisation_T": 0.36, "site_moments_μB": {"Eu": 6.34, "S1": -0.06, "S2": -0.06, "S3": -0.08, "S4": -0.07}, "with_spin_orbit": {"sizes_of_spin_moments_μB": {"Eu": 6.3}, "net_spin_moment_μB_per_formula_unit": 5.98}, "without_it_on_the_same_k_points": {"sizes_of_spin_moments_μB": {"Eu": 6.34}, "net_spin_moment_μB_per_formula_unit": 6.0}, "list_of_orders": [{"order": "parallel spins", "energy_meV_per_magnetic_atom": 0}, {"order": "spins opposed in none of the Eu–Eu pairs at 4.44 Å and half at 8.96 Å", "energy_meV_per_magnetic_atom": 0.1}, {"order": "spins opposed in none of the Eu–Eu pairs at 4.44 Å and all at 8.96 Å", "energy_meV_per_magnetic_atom": 0.1}, {"order": "spins opposed in half of the Eu–Eu pairs at 4.44 Å and none at 8.96 Å", "energy_meV_per_magnetic_atom": 3.3}, {"order": "spins opposed in all of the Eu–Eu pairs at 4.44 Å and none at 8.96 Å", "energy_meV_per_magnetic_atom": 7.3}]}, "structure": {"cell": {"a": 6.458, "b": 6.793, "c": 17.876}, "sites": [["Fr", "4a", 0.0022, 0.011, 0.4679], ["Eu", "4a", 0.2117, 0.0278, 0.7262], ["Si", "4a", 0.2158, 0.5208, 0.3343], ["S", "4a", 0.0438, 0.0177, 0.0946], ["S", "4a", 0.0668, 0.2506, 0.8552], ["S", "4a", 0.1134, 0.5716, 0.223], ["S", "4a", 0.1117, 0.7445, 0.8448]], "relaxed_in": "r²SCAN+rVV10", "starting_structure": "a guess, made by putting other elements into another crystal's structure, with its cell estimated from like compounds, by learned potentials and a fit to DFT's volumes"}, "ground_state": {"method": "r²SCAN+rVV10", "program": "dft", "energy_above_hull_meV_per_atom": 0}, "notes_on_the_results": {"notes": ["By their coarse meshes of k-points, the list's energies can be several meV off.", "Its Eu has a moment of about 6 μB, which marks it as trivalent, or nearly so. The real trivalent ion has no moment in its ground state, since its orbital moment, which is left out here, cancels its spin. r²SCAN+rVV10 also puts its one empty majority-spin 4f level at or just above the Fermi level, which closes any real gap or makes it far too narrow.", "The magnetic order is undecided, since the lowest states are too close to rank with confidence. One of them has opposed spins and no net moment, and the values are for another.", "This is the lowest state found from 16 collinear starts. The list's distances and energies, per Eu, are from rougher runs with fewer k-points, on the structure relaxed from parallel spins. The list leaves out further states, from +3.4 up."]}}